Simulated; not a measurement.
{"formula": "ZrNb2B6", "space_group": "P6/mmm", "property": "optical response and colour of a metal", "method": {"name": "r²SCAN", "program": "dft", "known_error": "In our tests on 21 metals, its reflectance near 633 nm missed the measured one by 4 percentage points in the median, but by 19 to 28 in copper, TiN and AuAl₂, and in an earlier test by 38 in VN."}, "notes": ["The spectrum is that of independent particles, without local fields or spin–orbit coupling. The free electrons' damping isn't calculated, but taken as 0.1 eV. The transitions between bands are smeared by 0.1 eV, and their lifetimes, which would smooth peaks and dips, are left out.", "A reflectance is a flat surface's at normal incidence, and the colour is that of its mirror reflection in daylight. They and ε are means over polarisations. The film is free-standing and has that mean ε, and the sunlight is AM1.5G. The sphere is far smaller than the wavelength, and a value for a range is a mean over photon energy. The dip is the lowest clear local minimum from 390 to 750 nm, and its place is only rough.", "The lowest plasmon is taken as the first energy at which ε₁ rises through zero with an ε₂ under 2, or under 5 if that zero is sharp. The strongest peak of energy loss can lie far higher. Over 8 eV ε₁ often grazes zero, so the plasmon can be many eV wide, and another zero could have counted. Its energy hasn't been tested against measurement."], "structure": {"cell": {"a": 5.41, "c": 3.393}, "sites": [["Zr", "1a", 0, 0, 0], ["Nb", "2c", "1/3", "2/3", 0], ["B", "6k", 0.3357, 0, 0.5]], "relaxed_in": "r²SCAN", "starting_structure": "a calculated one from the Alexandria database"}, "values": {"unscreened_plasma_energy_of_free_electrons_eV": 7.13, "least_unscreened_plasma_energy_over_polarisations_eV": 7.05, "polarisation_of_plasmon_and_onset": "none, as they are those of the mean ε", "lowest_plasmon_eV": 22.25, "interband_onset_eV": null, "reflectance_percent": {"450 nm": 42, "550 nm": 56, "633 nm": 66, "650 nm": 67}, "permittivity_at_633_nm": {"ε1": -10, "ε2": 14}, "dip_in_reflectance": {"wavelength_nm": 420, "reflectance_percent": 38}, "interband_ε2": {"0.5 eV": 74, "0.75 eV": 35, "1 eV": 28, "1.25 eV": 23, "1.5 eV": 19, "2 eV": 13, "3 eV": 9.9, "5 eV": 9.4}, "plasmonic_quality_−ε1/ε2_at_633_nm": 0.72, "colour_CIELAB": {"L*": 80, "a*": 3, "b*": 15, "C*": 16}, "sunlight_absorbed_by_an_opaque_piece_percent": 32, "daylight_through_a_10_nm_film_percent": 35, "width_of_hyperbolic_range_eV": 0.0, "absorption_of_a_small_sphere_in_water_um2_per_um3": {"400 to 700 nm": 21, "700 to 1350 nm": 3.8}, "mean_interband_ε2_from_800_to_2500_nm": 31}, "ground_state": {"method": "r²SCAN", "program": "dft", "energy_above_hull_meV_per_atom": 8, "magnetic_order": "none"}, "notes_on_the_results": {"notes": ["The free electrons' plasma energy is 7.13 eV (7.0 across c and 7.3 along c). The mean ε₁ first rises through zero at 2.77 eV, but with an ε₂ of 9.5 that is too damped to count as a plasmon. The lowest zero that is sharp, or has little loss, is the plasmon at 22.25 eV.", "Up to 8 eV, the mean ε₂ of the transitions between bands has a local peak of 12 at 3.5 eV. It is already over 1 at 0.3 eV, the lowest energy that is looked at, so no onset is given. A clear window, in which it stays under 1 just above the plasmon, is looked for only where the plasmon lies under 5 eV.", "Between 0.5 and 5 eV, a small sphere of it in water absorbs with its most prominent peak at 2.75 eV, where its cross-section for each volume is 27 μm² per μm³ and ε is 0.52 + 9.0i for the polarisation that absorbs most. By 5 eV that cross-section has risen further, to 43. The sphere's plasmon needs ε₁ near −3.5 and a small ε₂.", "From 5.39 eV to 6.35 eV, ε₁ is negative for one polarisation and positive for another, and that is the widest of several such stretches. But to count as hyperbolic it has to be larger in size than ε₂ in both, and no such range is 0.05 eV wide. Within that stretch it comes nearest at 5.76 eV, where ε is 3.7 + 10i across c and −1.1 + 9.9i along c.", "The remaining notes are on the crystal's structure and ground state.", "Another structure of this formula, one from our own calculations in space group P6/mmm too but with its atoms arranged differently, lies 7 meV per atom below the crystal."]}, "run_times": {"this_property": ["r²SCAN single point with independent-particle optics (9 atoms, 832 k-points, 76 bands, k·p interpolation between the k-points): 24 s on 4 vCPUs (AMD EPYC)."]}}